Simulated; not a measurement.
{"formula": "K6TiF12", "space_group": "R-3", "property": "plasma frequency and Fermi velocity", "method": {"name": "r²SCAN", "program": "The DFT code and BoltzTraP2 26.3.1", "known_error": "In our tests on 28 metals, its plasma frequencies missed the measured ones by 13% in the median and were mostly too high, most of all in the magnets Fe and FeSn, at 1.7 and 2.6 times the measured."}, "notes": ["BoltzTraP2 interpolated the bands from 342 irreducible k-points. The sums over the Fermi surface are at 300 K, without spin–orbit coupling. The plasma frequency is Drude's, unscreened. All electrons are taken to have one mean free path λ, which isn't calculated. Correlations that make electrons heavier are left out.", "These are the figures of the magnetic order that is given, and can change much with that order.", "The remaining notes are on the crystal's structure and ground state.", "r²SCAN can give a metal moments that are too large, or that the real one lacks, and can choose the wrong order."], "caution": "The crystal's structure or ground state is in some doubt; see the notes after the results.", "structure": {"cell": {"a": 10.896, "c": 10.353}, "sites": [["K", "18f", 0.069, 0.4771, 0.3199], ["Ti", "3a", 0, 0, 0], ["F", "18f", 0.0438, 0.1596, 0.8982], ["F", "18f", 0.0731, 0.2536, 0.3991]], "relaxed_in": "r²SCAN", "starting_structure": "a calculated one from the Alexandria database"}, "values": {"plasma_frequency_eV": 0.27, "rms_fermi_velocity_1e5_m_per_s": 0.27, "resistivity_times_mean_free_path_1e-16_ohm_m2": 187, "lowest_plasma_frequency_eV": 0.25, "highest_plasma_frequency_eV": 0.28, "resistivity_times_mean_free_path_along_best_axis_1e-16_ohm_m2": 182, "resistivity_times_mean_free_path_along_worst_axis_1e-16_ohm_m2": 200, "spin_polarisation_of_current_percent": -100}, "ground_state": {"method": "r²SCAN", "program": "dft", "energy_above_hull_meV_per_atom": 62, "magnetic_order": "ferromagnetic", "kind_of_order_is_decided_in_this_method": false}, "notes_on_the_results": {"notes": ["The plasma frequency is 0.28 eV in the ab plane and 0.25 along c, with a root mean square of 0.27.", "The resistivity times λ is 182 × 10⁻¹⁶ Ω m² in the ab plane and 200 along c, with a harmonic mean of 187.", "The mean plasma frequency is 0.00 eV for the majority spin and 0.27 eV for the minority spin, which add in squares. In these sums the two spins have 0.00 and 0.75 states per eV and atom. With one relaxation time, the current's spin polarisation is 100%, in favour of the minority spin.", "The remaining notes are on the crystal's structure and ground state.", "The magnetic order is undecided, since the lowest states are too close to rank with confidence.", "The ground state's Fermi level lies less than 0.1 eV above a gap of about 1.1 eV, with 1 electron between them for every 19 atoms, and less than 0.1 eV below a gap of about 3.4 eV, with 2 holes between them for every 19 atoms. The crystal's carriers and moments are those of holes in its anions' p bands. A functional without exact exchange spreads such holes too far, and so can a hybrid on the same symmetric structure. A real crystal would probably trap them, on single anions or in bonds between two, and not be a magnetic metal."]}, "run_times": {"this_property": ["r²SCAN single point with band energies, 5 runs (19 atoms, 324 k-points, spin-polarised): from 34 s (bands at 46 k-points) to 1.7 min (bands at 320 k-points) on 16 vCPUs (Intel Xeon), summing to 5.3 min.", "BoltzTraP2, band interpolation and Boltzmann transport, 3 runs (19 atoms, 3 bands): from 2 s (46 irreducible k-points) to 3 s (342 irreducible k-points) on 4 vCPUs (AMD EPYC), summing to 7 s.", "Together these used 86 vCPU-minutes."]}}